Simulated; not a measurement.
{"formula": "AgPb2MnCl8", "space_group": "P2/m", "property": "Bader charges", "method": {"name": "r²SCAN+U+rVV10 (U = 1.7 eV on Mn), with Bader's analysis of the density", "program": "our DFT code", "known_error": "In our tests on over 100 crystals, our DFT code's and VASP's mean charges of an element differed by 0.01 e in the median, and by about 0.3 e at most, in perchlorates, where our DFT code's match a calculation with all the electrons."}, "notes": ["Sites are numbered by element in the order of the structure's list, and are given only where an element's atoms differ by 0.05 e or more.", "A Bader charge is not an oxidation state: in a salt it's usually smaller, and in an alloy it also counts how the atoms share the space.", "Our own script averages the atoms' charges, and gives any maximum of the density on a bond between two like atoms of a non-metal or metalloid to those atoms.", "Electrons between the atoms, as in an electride, count as an atom's unless the density has a maximum there.", "The values leave out spin–orbit coupling.", "The remaining notes are on the crystal's structure and ground state.", "r²SCAN+U+rVV10 can choose the wrong magnetic order, or give one to a crystal that really has none."], "caution": "The crystal's structure or ground state is in some doubt; see the notes after the results.", "values": {"mean_charges_e": {"Ag": 0.78, "Pb": 1.36, "Mn": 1.51, "Cl": -0.63}, "charges_of_unlike_sites_e": {"Cl1": -0.58, "Cl2": -0.65, "Cl3": -0.63}, "mean_basin_volumes_Å3": {"Ag": 18.7, "Pb": 23.3, "Mn": 11.0, "Cl": 30.3}}, "structure": {"cell": {"a": 6.123, "b": 8.134, "c": 6.433, "beta": 90.2}, "sites": [["Ag", "1a", 0, 0, 0], ["Pb", "2l", 0.5, 0.2497, 0.5], ["Mn", "1b", 0, 0.5, 0], ["Cl", "2m", 0.2327, 0, 0.6858], ["Cl", "2n", 0.2367, 0.5, 0.6699], ["Cl", "4o", 0.2262, 0.2738, 0.1451]], "relaxed_in": "r²SCAN+U+rVV10 (U = 1.7 eV on Mn)", "starting_structure": "a calculated one from the Alexandria database"}, "ground_state": {"method": "r²SCAN+U+rVV10", "program": "our DFT code", "energy_above_hull_meV_per_atom": 74, "magnetic_order": "antiferromagnetic"}, "notes_on_the_results": {"notes": ["The remaining notes are on the crystal's structure and ground state.", "The ground state's Fermi level lies about 0.2 eV below a gap of about 3.2 eV, with 2 holes between them for every 24 atoms.", "The crystal comes out as a metal with its U, which suits insulators: a U favours moments, and an order of charges or orbitals that would open a gap can be missed."]}, "run_times": {"this_property": ["Our DFT code, r²SCAN+U+rVV10 single point with Bader charges (24 atoms, 128 k-points, spin-polarised): 3.3 min on 16 vCPUs (Intel Xeon)."]}}